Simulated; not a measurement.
{"formula": "Cs3PbBi2", "space_group": "Ibam", "property": "optical response and colour of a metal", "method": {"name": "r²SCAN+rVV10", "program": "dft", "known_error": "In our tests on 21 metals, its reflectance near 633 nm missed the measured one by 4 percentage points in the median, but by 19 to 28 in copper, TiN and AuAl₂, and in an earlier test by 38 in VN."}, "notes": ["The spectrum is that of independent particles, without local fields or spin–orbit coupling. The free electrons' damping isn't calculated, but taken as 0.1 eV. The transitions between bands are smeared by 0.1 eV, and their lifetimes, which would smooth peaks and dips, are left out.", "A reflectance is a flat surface's at normal incidence, and the colour is that of its mirror reflection in daylight. They and ε are means over polarisations. The film is free-standing and has that mean ε, and the sunlight is AM1.5G. The sphere is far smaller than the wavelength, and a value for a range is a mean over photon energy.", "The lowest plasmon is taken as the first energy at which ε₁ rises through zero with an ε₂ under 2, or under 5 if that zero is sharp. The strongest peak of energy loss can lie far higher."], "structure": {"cell": {"a": 9.061, "b": 16.926, "c": 7.852}, "sites": [["Cs", "4a", 0, 0, 0.25], ["Cs", "8j", 0.2178, 0.3298, 0], ["Pb", "4b", 0.5, 0, 0.25], ["Bi", "8j", 0.1918, 0.6051, 0]], "relaxed_in": "r²SCAN+rVV10", "starting_structure": "a calculated one from the Alexandria database"}, "values": {"unscreened_plasma_energy_of_free_electrons_eV": 1.54, "least_unscreened_plasma_energy_over_polarisations_eV": 0.58, "polarisation_of_plasmon_and_onset": "along c", "lowest_plasmon_eV": 0.58, "interband_onset_eV": 0.68, "width_of_clear_window_above_plasmon_eV": 0.1, "reflectance_percent": {"450 nm": 39, "550 nm": 36, "633 nm": 34, "650 nm": 33}, "permittivity_at_633_nm": {"ε1": 10, "ε2": 8.0}, "interband_ε2": {"0.5 eV": 0.52, "0.75 eV": 3.8, "1 eV": 9.1, "1.25 eV": 4.9, "1.5 eV": 5.3, "2 eV": 8.7, "3 eV": 7.6, "5 eV": 3.9}, "colour_CIELAB": {"L*": 67, "a*": -1, "b*": -2, "C*": 2}, "sunlight_absorbed_by_an_opaque_piece_percent": 67, "daylight_through_a_10_nm_film_percent": 39, "width_of_hyperbolic_range_eV": 0.23, "absorption_of_a_small_sphere_in_water_um2_per_um3": {"400 to 700 nm": 16, "700 to 1350 nm": 5.3}, "mean_interband_ε2_from_800_to_2500_nm": 5.2}, "ground_state": {"method": "r²SCAN+rVV10", "program": "dft", "energy_above_hull_meV_per_atom": 84, "magnetic_order": "none"}, "notes_on_the_results": {"notes": ["The free electrons' plasma energy is 1.54 eV (1.1 along a, 0.6 along b and 2.3 along c). The plasmon is given for light polarised along c, where the crystal conducts best. With the transitions between bands, the lowest plasmon lies at 0.58 eV, where that polarisation's ε₁ rises through zero and ε₂, with the free electrons' part, is 3.1. With such a loss a zero counts only if its width is under a fifth of its energy, and this one's width is 0.09 eV, which depends on the assumed damping. By axis, the lowest plasmons are: none under 8 eV (a zero at 0.32 eV is too damped) along a, 7.30 eV (a zero at 0.14 eV is too damped) along b and 0.58 eV along c.", "Up to 8 eV, the mean ε₂ of the transitions between bands has local peaks of 9.1 at 1.0 eV and 11 at 2.5 eV. For light polarised along c, the ε₂ of the transitions between bands first reaches 1 at 0.68 eV. It stays under 1 from the plasmon up to 0.68 eV, which is a clear window of 0.10 eV, less than the transitions are smeared by.", "At 633 nm, by axis, ε is 11 + 10i along a, 12 + 9.1i along b and 7.8 + 4.8i along c. Depending on the polarisation, it reflects 38% along a, 37% along b and 27% along c, a contrast of 11 points.", "The absorption of a small sphere of it in water has no strong, clear peak between 0.5 and 5 eV, but rises to 105 μm² per μm³ by 5 eV. The sphere's plasmon needs ε₁ near −3.5 and a small ε₂.", "From 0.3 eV, the lowest energy that is looked at, to 0.53 eV the crystal is hyperbolic: ε₁ is negative for one polarisation and positive for another, and in both larger in size than ε₂. The loss matters least at 0.35 eV, where ε is 1.8 + 3.3i along a, 8.1 + 3.0i along b and −28 + 12i along c. Its upper end is set by the negative ε₁, and just beyond it ε is −3.1 + 3.7i along c."]}, "run_times": {"this_property": ["r²SCAN+rVV10 single point with independent-particle optics (12 atoms, 120 k-points, 60-point k-mesh for the optics, 226 bands, k·p interpolation between the k-points): 55 s on 16 vCPUs (Intel Xeon)."]}}